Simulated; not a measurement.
{"formula": "LaPdSb", "space_group": "P6_3/mmc", "property": "electric field gradients and quadrupole couplings", "method": {"name": "r²SCAN+rVV10", "program": "dft", "known_error": "In our tests on 74 crystals, 83 quadrupole couplings of various elements lay typically 10% from the measured ones, and within 25% four times in five, though small ones can be far off."}, "notes": ["The gradients are for atoms at rest. Vzz is the tensor's principal value of largest size. A coupling is the size of eQVzz/h, for the isotope's tabulated quadrupole moment Q (Stone, IAEA, INDC(NDS)-0833, 2021).", "Spin–orbit coupling is left out, which can move the gradients at and beside Sb. In our tests it moved some heavy elements' by next to nothing, and Bi's in Bi₂Se₃ by over half."], "caution": "Some of these results are doubtful; see the notes after them.", "structure": {"cell": {"a": 4.612, "c": 8.206}, "sites": [["La", "2a", 0, 0, 0], ["Pd", "2c", "1/3", "2/3", 0.25], ["Sb", "2d", "1/3", "2/3", 0.75]], "relaxed_in": "r²SCAN+rVV10", "starting_structure": "a calculated one from the Materials Project"}, "values": {"sites": {"La": {"Vzz_1e21_V_per_m2": -0.38, "asymmetry": 0.0, "isotope": "139La", "quadrupole_coupling_size_MHz": 1.91, "highest_NQR_line_MHz": 0.409}, "Pd": {"Vzz_1e21_V_per_m2": null}, "Sb": {"Vzz_1e21_V_per_m2": -9.43, "asymmetry": 0.0, "Vzz_axis": "along c", "isotope": "121Sb", "quadrupole_coupling_size_MHz": 124, "highest_NQR_line_MHz": 37.2}}}, "ground_state": {"method": "r²SCAN+rVV10", "program": "dft", "energy_above_hull_meV_per_atom": 0, "magnetic_order": "none"}, "notes_on_the_results": {"notes": ["In 10²¹ V/m², Vzz comes out as +13.6 (asymmetry 0.00) at Pd. That isn't given as a value, since it's what is left of large parts that cancel, on which our codes have disagreed.", "By Löwdin's projections, Sb's p orbital along the axis of Vzz holds 1.36 electrons, and the two across it 1.24 each on average. These counts move charge from anions to cations, so they compare only between sites with like neighbours, and to about 0.03 electron. So small an imbalance says little about the gradient.", "At La, a coarser mesh of k-points may change the gradient by up to a quarter, or by 0.04 × 10²¹ V/m² where it is small."]}, "run_times": {"this_property": ["r²SCAN+rVV10 single point with electric field gradients (6 atoms, 3,240 k-points): 16 s on 16 vCPUs (AMD EPYC).", "r²SCAN+rVV10 single point with electric field gradients (6 atoms, 1,568 k-points): 11 s on 4 vCPUs (AMD EPYC).", "r²SCAN+rVV10 single point (6 atoms, 726 k-points): 9 s on 4 vCPUs (AMD EPYC).", "Together these used 5.6 vCPU-minutes."]}}